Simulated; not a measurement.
{"formula": "GeO2", "space_group": "Cc", "property": "relaxed structure and formation energy", "method": {"name": "r²SCAN", "program": "dft", "known_error": "On oxides and halides in our tests, it missed measured formation enthalpies by 0.07 eV per atom and volumes by 1% on average. Its competing phases and elements may have used any of our builds. Put on one zero, their energies agreed within 0.13 meV per atom in nine of ten, but about one magnetic run in fifty ended in another state."}, "notes": ["A learned potential took the relaxation's first steps, and DFT finished it. No distortion of lower symmetry was looked for, except any that an order of spins or orbitals brings, so the crystal may be unstable against one.", "The hull is built from a list of measured and predicted phases of these elements, in the same method. Most of those were relaxed by a learned potential and then loosely by DFT, which in a few left the potential's cell as it was.", "A label such as Ge1 counts that element's sites, in the structure's order.", "The formation energy is relative to diamond Ge and O₂ molecules.", "The gap in r²SCAN is typically 20 to 30% too narrow, by our tests."], "caution": "Some of these results are doubtful; see the notes after them.", "values": {"formation_energy_eV_per_atom": -1.728, "energy_above_hull_meV_per_atom": 90, "cohesive_energy_eV_per_atom": 4.92, "band_gap_eV": 4.31, "gap_is_direct": false, "least_direct_gap_eV": 4.32, "density_g_per_cm3": 3.59, "volume_Å3_per_atom": 16.15, "magnetic_order": "none", "dimensions_of_bonding": 3, "is_polar": true, "nearest_neighbours_Å": {"Ge–O": 1.73}, "neighbours": {"Ge1": "4 O (1 at 1.73, 2 at 1.74 and 1 at 1.75 Å) [GeO₄ tetrahedron, angles 106 to 117°]", "Ge2": "4 O (1 at 1.73, 2 at 1.74 and 1 at 1.75 Å) [GeO₄ tetrahedron, angles 104 to 117°]", "O1": "2 Ge at 1.74 and 1.75 Å (127° apart)", "O2": "2 Ge at 1.74 and 1.75 Å (127° apart)", "O3": "2 Ge at 1.73 Å (145° apart)", "O4": "2 Ge at 1.74 Å (133° apart)"}, "shortest_distances_of_other_pairs_Å": {"Ge–Ge": 3.12}, "lowest_mixture_of_other_formulas": [{"formula": "Ge7O16", "space_group": "P-43m", "share_of_atoms": 0.697, "formation_energy_eV_per_atom": -1.255, "structure_is_from": "the Materials Project"}, {"formula": "Ge2O3", "space_group": "R-3", "share_of_atoms": 0.303, "formation_energy_eV_per_atom": -1.557, "structure_is_from": "OQMD"}], "energy_above_that_mixture_meV_per_atom": -382}, "measured": ["Measured on GeO2 (rutile, P42/mnm): band gap 4.68 eV (10 K, optical absorption).", "Measured on GeO2 (rutile, P42/mnm): band gap 4.6 eV.", "Measured on GeO2 (rutile, P42/mnm): band gap 4.68 eV.", "Measured on GeO2 (phase not stated): cohesive energy 5.01 eV per atom (heats of formation).", "Measured on GeO2 (tetragonal, P42/mnm): cohesive energy 4.9919 eV per atom (0 K).", "Measured on GeO2 (phase not stated): density 4.25 g/cm³.", "Measured on GeO2 (rutile, P42/mnm): density 6.277 g/cm³.", "Measured on GeO2 (phase not stated): formation enthalpy -551 kJ/mol (298 K).", "Measured on GeO2 (phase not stated): formation enthalpy -580 kJ/mol (298 K).", "Measured on GeO2 (phase not stated): formation enthalpy -536.8 kJ/mol (298 K).", "Measured on GeO2 (rutile, P42/mnm): optical gap 5.35 eV (direct-allowed transition).", "Measured on GeO2 (amorphous): optical gap 5.6 eV (absorption edge, fused glass).", "Measured on GeO2 (P42/mnm): volume 9.26 Å³/atom (diffraction).", "Measured on GeO2 (P42/mnm): volume 9.20 Å³/atom (diffraction)."], "structure": {"cell": {"a": 5.12, "b": 8.881, "c": 8.526, "beta": 91.7}, "sites": [["Ge", "4a", 0, 0.1197, 0], ["Ge", "4a", 0.0051, 0.2192, 0.627], ["O", "4a", 0.3322, 0.1265, 0.0503], ["O", "4a", 0.3347, 0.2683, 0.6339], ["O", "4a", 0.404, 0.3148, 0.3158], ["O", "4a", 0.4158, 0.43, 0.0037]], "relaxed_in": "r²SCAN", "before_relaxation": {"source": "a calculated one from the Alexandria database", "space_group": "Cc", "cell": {"a": 5.197, "b": 9.025, "c": 8.626, "beta": 91.36}, "sites": [["Ge", "4a", 0, 0.1238, 0], ["Ge", "4a", 0.004, 0.2153, 0.6262], ["O", "4a", 0.331, 0.1322, 0.0481], ["O", "4a", 0.3325, 0.2647, 0.6334], ["O", "4a", 0.4, 0.3141, 0.3156], ["O", "4a", 0.4172, 0.4347, 0.0049]]}}, "notes_on_the_results": {"notes": ["In a separate calculation of its elastic constants at 0 K, a strain lowered the structure's energy, so it came out mechanically unstable. These values are for it undistorted.", "Through its 4 O, each Ge shares corners with 4 Ge (Ge–O–Ge 127 to 145°).", "The crystal lies 90 meV per atom above another structure of this formula, one from the Materials Project in space group P4_2/mnm. That structure has a formation energy of −1.818 eV per atom and 9.3 Å³ per atom, and is listed with 6 atoms in its primitive cell. On its own mesh of k-points, that structure's gap is 2.5 eV in r²SCAN.", "No moments survive from a start with parallel spins.", "The band gap is indirect, from a point near k = (0.44, 0.08, 0.03) to Γ. The least direct gap lies at Γ. Here k is in the reciprocal axes of the conventional cell."]}, "run_times": {"relaxation_and_ground_state": ["The learned potential PET-MAD, first guess at the structure, which DFT may not use (12 atoms): 11 s on 4 vCPUs (Intel Xeon).", "r²SCAN single point, 2 runs (12 atoms): 22 s (48 k-points, spin-polarised) and 23 s (245 k-points) on 4 vCPUs (AMD EPYC).", "r²SCAN relaxation (12 atoms, 48 k-points, 5 steps): 15 s on 4 vCPUs (AMD EPYC).", "r²SCAN single point with band energies (12 atoms, 48 k-points, bands at 115 k-points): 10 s on 16 vCPUs (AMD EPYC).", "r²SCAN single point with band energies (12 atoms, 48 k-points, bands at 32 k-points): 17 s on 4 vCPUs (AMD EPYC).", "Together these used 8.5 vCPU-minutes."]}}